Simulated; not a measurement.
{"formula": "Al(OH)3", "space_group": "P2_1/c", "property": "lattice thermal conductivity", "of": {"temperature_K": 600}, "method": {"name": "the phonons' Boltzmann equation with three-phonon, four-phonon and isotope scattering, and wave-like tunnelling between branches, on forces from r²SCAN+rVV10", "program": "The DFT code, phono3py 4.13 and FourPhonon 1.3, with our own scripts for the force constants", "known_error": "In our tests near 300 K, some in PBEsol, crystals that were too anharmonic for this method or had imaginary modes came out at 0.3 to 4 times the measured value."}, "notes": ["An element's sites are numbered in the order in which the structure lists them.", "Wavevectors q are in the reciprocal axes of the conventional cell.", "The remaining notes are on the crystal's structure and ground state.", "A real form can lie above another if it is made at high pressure or temperature. DFT can also misrank two forms, as r²SCAN puts rutile above anatase, and hcp Co above bcc.", "The gap in r²SCAN+rVV10 is typically 20 to 30% too narrow, by our tests."], "caution": "Some of these results are doubtful; see the notes after them.", "structure": {"cell": {"a": 8.594, "b": 5.033, "c": 12.424, "beta": 129.73}, "sites": [["Al", "4e", 0.163, 0.0254, 0.4978], ["Al", "4e", 0.33, 0.5327, 0.4979], ["O", "4e", 0.0929, 0.7177, 0.393], ["O", "4e", 0.1061, 0.6361, 0.1061], ["O", "4e", 0.21, 0.2188, 0.3873], ["O", "4e", 0.2734, 0.152, 0.1047], ["O", "4e", 0.4117, 0.6329, 0.3916], ["O", "4e", 0.4275, 0.6439, 0.1038], ["H", "4e", -0.0036, 0.7209, 0.2908], ["H", "4e", 0.1759, 0.0531, 0.1043], ["H", "4e", 0.2038, 0.611, 0.2072], ["H", "4e", 0.2993, 0.1403, 0.3742], ["H", "4e", 0.4365, 0.6817, 0.8853], ["H", "4e", 0.4857, 0.1593, 0.2941]], "relaxed_in": "r²SCAN+rVV10", "starting_structure": "a measured one from the Crystallography Open Database"}, "values": {"conductivity_W_per_m_K": null}, "ground_state": {"method": "r²SCAN+rVV10", "program": "dft", "energy_above_hull_meV_per_atom": 12, "magnetic_order": "none"}, "notes_on_the_results": {"notes": ["The conductivity isn't settled, since the calculation gives its phonons a mean width of 19.8% of their frequencies, counting none as over 100%, which is too wide for the method, whose limit is 8%. That width may be the method's error, since the crystal has stiff bonds, with phonons up to 3741 cm⁻¹, and where such bonds swing, as in a molecular ion, this method can overstate four-phonon scattering. Without four-phonon scattering, whose calculated rates are unsure once they are so high, the mean width would be 2.9%. The fitted force constants give no imaginary phonon.", "Much of the heat would pass by tunnelling between modes, which this method overestimates in a crystal of weakly bound layers, chains or molecules. The solution itself came to 4.56 W/(m K), as a mean over directions. That and the figures below may be far off, and count as no values. In our tests, crystals that were too anharmonic mostly came out at 0.4 to 0.9 times their measured conductivities, but CuI at 4 times. The force constants were fitted to the forces in 70 randomly displaced supercells, with Born charges found by perturbation theory with r²SCAN.", "By direction, the solution came to 5.30 W/(m K) along a, 5.65 along b and 3.53 along c, and its principal values are 2.71, 5.33 and 5.65. The lowest lies 6° from the normal to a and b. The lowest isn't settled, since much of it is tunnelling between modes, which this method overestimates across weakly bound layers or chains.", "The heat capacity is 4.04 MJ/(m³ K). In displacements as large as classical thermal motion's, the cubic forces are 22% of the harmonic ones. The strongest bonds set that figure, which says little of a loosely held atom. Over all the modes, most of which carry little heat, the phonons' widths are on average 19.8% of their frequencies, and would be 2.9% without four-phonon scattering. Four-phonon collisions make 48% of the scattering of those that carry the heat.", "Half of the heat is carried by phonons below 93 cm⁻¹, and nine tenths below 229, in a spectrum that reaches 3741 and whose widest gap runs from 1130 to 3407. Half is carried by free paths of over 6.7 nm, in modes that hold 1.2% of the heat capacity. Half is carried by phonons that are faster than 4.0 km/s, and half by those that live longer than 1.4 ps. These medians follow whichever modes still carry the heat, so more scattering can raise them.", "By frequency, in steps of 50 cm⁻¹ from zero, the shares of the heat are 15, 39, 20, 13, 5, 2 and 3%, with 3% above 350. By branch, counted from the lowest at each wavevector, the first 6 carry 22, 12, 11, 9, 14 and 3%, and the other 162 together 29%.", "These are the 8 modes with the largest shares of the heat on this mesh of 63 wavevectors, each with its number of equivalent wavevectors, its frequency, speed and lifetime, and their joint share: branch 1 at q = (0, 1/7, 0), ×2, 21 cm⁻¹, 2.7 km/s, 34 ps, 3.8%; branch 1 at q = (1/3, 1/7, −1/3), ×4, 43 cm⁻¹, 3.6 km/s, 7.4 ps, 3.7%; branch 5 at q = (0, 0, 1/3), ×2, 85 cm⁻¹, 6.8 km/s, 3.2 ps, 3.3%; branch 1 at q = (0, 1/7, 1/3), ×4, 51 cm⁻¹, 4.5 km/s, 4.6 ps, 3.3%; branch 2 at q = (0, 1/7, 0), ×2, 47 cm⁻¹, 5.0 km/s, 7.9 ps, 3.0%; branch 1 at q = (1/3, 0, −1/3), ×2, 32 cm⁻¹, 3.4 km/s, 10 ps, 3.0%; branch 3 at q = (0, 1/7, 1/3), ×4, 75 cm⁻¹, 6.5 km/s, 1.6 ps, 2.3%; branch 5 at q = (0, 1/7, 1/3), ×4, 88 cm⁻¹, 5.9 km/s, 1.9 ps, 2.3%. The modes nearest Γ also stand for the longer waves that the mesh misses, so their shares, and those of the lowest frequencies, depend on the mesh. The four-phonon rates are sampled at random, so the lifetime and share of a mode that is scattered mostly that way can be far off.", "It would be 72% higher without four-phonon scattering, the same with one isotope of each element, and the same by relaxation times. Tunnelling between modes gives 37% of it, or 1.7 W/(m K), which is left out of the shares of the heat above. Our own correction for the longest sound waves, which phono3py's mesh samples poorly, gives 10% of the conductivity. In grains of 100 nm, whose walls scatter every phonon, it is 4.22 W/(m K), or 93% as much. That includes 1.7 W/(m K) of tunnelling, which was calculated again with the walls' scattering added to the modes' widths. Of the heat in those grains, tunnelling aside, half is carried below 100 cm⁻¹ and nine tenths below 235, and the lowest three branches carry 40%. Tunnelling isn't calculated again for the mean values without four-phonon scattering and with one isotope of each element, but is held at 1.7 W/(m K).", "By the fitted force constants, the lowest optical mode at Γ is 42 cm⁻¹, moving the atoms mostly along a, with 62% of its kinetic energy on O (11% on O1 and 10% on O2) and 36% on Al (18% on Al1 and 18% on Al2); and the lowest mode of the waves that double the cell, at q = (0, 0, 1/2), is 30 cm⁻¹, moving the atoms mostly along a, with 62% of its kinetic energy on O (11% on O1 and 10% on O5) and 35% on Al (18% on Al2 and 18% on Al1). Under 40 cm⁻¹ the fit can be off by tens of cm⁻¹, and can hide a weak instability. A mode can be low because its atoms are heavy, so these shares needn't show which atom is held most loosely.", "At 600 K its phonons are strongly damped. Heat then also shifts their frequencies, which is left out, and can change the value by a third or more. The widths and the four-phonon share may be too high, and the conductivity too low, since the crystal has stiff bonds, with phonons up to 3741 cm⁻¹, and where such bonds swing, as in a molecular ion, this method can overstate four-phonon scattering. Hydrogen's zero-point motion is large, and its effect on the force constants is left out. In our test, r²SCAN gave LiH 1.5 times its measured conductivity, and NaH 3 times a pressed pellet's.", "In its harmonic spectrum, by frozen waves, a mode at Γ or on the zone's boundary is too soft, beside the calculation's noise, to be sure of its frequency or that it's real.", "The remaining notes are on the crystal's structure and ground state.", "The crystal lies 12 meV per atom above another structure of this formula, one from the Materials Project in space group P2_12_12_1."]}, "run_times": {"this_property": ["Drawing of randomly displaced supercells: 11 s on 4 vCPUs (AMD EPYC).", "r²SCAN+rVV10 single point, 74 runs: from 9 s (168 atoms, 3 k-points) to 61 s (280 atoms, 6 k-points) on 16 vCPUs (Intel Xeon), summing to 32 min.", "r²SCAN DFPT permittivity and Born charges with their ground state (56 atoms, 24 k-points, further k-points of its own for the field's response): 32 s on 16 vCPUs (Intel Xeon).", "phono3py and FourPhonon, phonon Boltzmann transport with three-phonon scattering and randomly sampled four-phonon processes, after a fit of force constants to given forces (56 atoms, 63 three-phonon q-points): 28 min on 32 vCPUs (AMD EPYC).", "Together these used 24 vCPU-hours."]}}